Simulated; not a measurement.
{"step": "CH3CCH* → CH3CC* + H*", "face": "TaSi₂(10-12)", "about": "Part of a network of reactions for the thermal atomic layer deposition of TaSi2 on itself. The slab was cut from the crystal at rev-vdW-DF2's lattice (a = 4.800, c = 6.586 Å), and is 7.6 Å thick, with its lowest 52% of atoms held and Si outermost. In rev-vdW-DF2 it had the lowest surface energy of 24 endings of 6 low-index faces that aren't polar, each in its smallest cell, at chemical potentials midway between those of the film's equilibria with its two neighbouring solids. In rev-vdW-DF2's tests of this slab with Cl, CO and an adatom, a finer k-mesh than the energies' moved an energy of adsorption by up to 0.009 eV (0.6%), a wider cell (where the site was the same) by 0.01 eV (0.7%), and more held layers by 0.06 eV (3.8%), where the percentages are of those energies' mean size.", "method": "Plane-wave PAW DFT in our DFT code. rev-vdW-DF2 made the structures and vibrations, from starts that learned potentials proposed, and r²SCAN+rVV10, optB88-vdW and RPBE are single points on those structures. optB88-vdW is close kin to rev-vdW-DF2, so their agreement shows little, and RPBE has no dispersion, so it binds large fragments too weakly. A star marks what is adsorbed. Each fragment is alone in its cell on a clean face, where a film that grows is crowded and rough. Energies are electronic, with no zero-point energy unless they say so. The slab is Ta27Si60, with its lowest 45 atoms held, in a cell of 1.53 nm² by 25 Å, with a dipole correction. Its k-mesh is 2×2 shifted for structures and 3×3 shifted for energies, which are extrapolated from a Gaussian smearing of 0.2 eV. Each energy had a search for lower electronic states. rev-vdW-DF2's also tested for a magnet, and the other methods have spin only where it found one. Wavenumbers are with the slab held still, so by the reduced mass the stretch of a bond to one of its atoms is too low, by up to about half where that atom is much the lighter. Reactants and products are each at their lowest found, and apart, from runs that aren't among those timed here. Free molecules and solids were relaxed in rev-vdW-DF2 too, in cells and meshes of their own, and each method has one cutoff for them and the slab. Atoms count as bonded within 1.22 times the sum of their covalent radii plus 0.1 Å, and hollows of different stacking aren't told apart.", "search": "The learned potential PET-MAD began 18 scans and 40 guesses with the bonds half made, and refined the lowest, which it also tried at 24 other places. Another learned potential climbed from 32 copies of the lowest tops. DFT tried 2 of the lowest paths, and a lower one may exist. Moves between sites and conformers are taken to be faster than the step. One calculator jumped between all these structures, which is the likely cause of any warning on its trajectory's energy.", "known_errors": ["Against 15 barriers of small molecules on Ru, Rh, Ir and NiAl, derived from measurements (three are those of functionals that match molecular beams, one of them RPBE), the mean absolute error was 0.41 eV (46% of the mean size) in rev-vdW-DF2, 0.50 (55%) in r²SCAN+rVV10, 0.35 (39%) in optB88-vdW and 0.16 (18%) in RPBE. On average rev-vdW-DF2 put the 7 from the gas 0.56 eV (77%) too low, the 5 splittings on the surface 0.29 eV (31%) too low and the 3 recombinations 0.28 eV (22%) too high. In rev-vdW-DF2, 29 differences between them of over 0.2 eV (0.87 on average) were 58% off, and 86% had the right sign. So rev-vdW-DF2 missed our pass mark (0.2 eV and 25%, with differences under 50% off and 85% right in sign). RPBE met it. Trends between faces are barely tested. No measured case had a halogen, a precursor or a large ligand, or was on Mo or a silicide.", "A random 162 steps were searched again on PET-MAD alone, about three times as hard and from another seed. In rev-vdW-DF2 its top was over 0.1 eV lower (about 14% of a typical barrier) in 24, and that much higher in 11. Only 10 of the lower ones were converged saddles that lead to the products, and those were at most 0.5 eV lower.", "As a test of the program alone, VASP made r²SCAN+rVV10 single points on the same structures for 1099 steps of smaller fragments without spin. Its barriers differed from our DFT code's by a mean 0.004 eV (0.6% of their mean size), and by at most 0.03."], "outcome": "The top is a saddle that was converged on DFT's forces, with a negative curvature along its mode. DFT relaxations from its two sides gave the structures before and after it. Those could stop at 0.05 eV/Å, so either may be a shelf and no true minimum.", "top_above_the_reactants_eV": {"rev-vdW-DF2": 0.98, "r²SCAN+rVV10": 1.03, "optB88-vdW": 1.01, "RPBE": 1.14, "range": "0.16 eV, 15% of their mean size (0.05 eV without RPBE)"}, "top_above_the_free_molecule_eV": {"rev-vdW-DF2": -1.53, "r²SCAN+rVV10": -1.67, "optB88-vdW": -1.45, "RPBE": -0.52, "range": "1.15 eV, 89% of their mean size (0.22 eV without RPBE)", "signs": "agree"}, "reaction_energy_eV": {"rev-vdW-DF2": -0.09, "r²SCAN+rVV10": -0.12, "optB88-vdW": -0.06, "RPBE": 0.08, "range": "0.20 eV, of values near zero (0.06 eV without RPBE)", "signs": "differ, but only by RPBE's"}, "rates": {"about": "By transition-state theory, at kT/h over the highest in free energy of the top and the two sides, with no tunnelling, diffusion or count of equivalent paths. Where two fragments meet, a constant is per site, and is to be multiplied by both coverages. The adsorbate's atoms vibrate harmonically on a rigid slab, with imaginary modes and those under 50 cm⁻¹ raised to that, which understates the entropy of what is loosely bound.", "°C": [200, 300, 400], "forward": {"rev-vdW-DF2_zero_point_change_to_the_top_eV": -0.17, "rev-vdW-DF2_prefactor_over_the_top_at_300_°C_per_s": "1.5e+13", "log10_rate_constant_per_s": {"rev-vdW-DF2": [4.5, 6.1, 7.2], "r²SCAN+rVV10": [3.9, 5.6, 6.8], "optB88-vdW": [4.1, 5.8, 7.0], "RPBE": [2.8, 4.7, 6.0], "range": [1.7, 1.4, 1.2], "range_without_RPBE": [0.6, 0.5, 0.4]}}, "backward": {"rev-vdW-DF2_zero_point_change_to_the_top_eV": -0.07, "rev-vdW-DF2_prefactor_over_the_top_at_300_°C_per_s": "2.6e+13", "log10_rate_constant_per_s": {"rev-vdW-DF2": [2.7, 4.6, 6.0], "r²SCAN+rVV10": [1.7, 3.8, 5.3], "optB88-vdW": [2.6, 4.5, 5.9], "RPBE": [2.8, 4.7, 6.1], "range": [1.1, 0.9, 0.8], "range_without_RPBE": [1.0, 0.8, 0.7]}}, "from_the_gas": {"about": "Of an ideal gas that is trapped at every collision, and then either leaves or takes this step, on 15 sites a nm².", "collisions_per_site_and_s_at_10_Pa": [13000.0, 12000.0, 11000.0], "log10_chance_per_collision": {"rev-vdW-DF2": [0.0, 0.0, 0.0], "r²SCAN+rVV10": [0.0, 0.0, 0.0], "optB88-vdW": [0.0, 0.0, 0.0], "RPBE": [0.0, -0.1, -0.2], "range": [0.0, 0.1, 0.2], "range_without_RPBE": [0.0, 0.0, 0.0]}}}, "in_rev-vdW-DF2": {"apart": {"CH3CCH*": "C to 1 Si and 1 Ta (×2)", "CH3CC*": "C to 2 Si and 1 Ta; C to 1 Si and 1 Ta", "H*": "H to 1 Si and 1 Ta"}, "along_the_path": {"before": {"eV_against_the_top_on_the_structures_mesh": -0.55, "parting_C1–H2_Å": 1.1, "bonded": "C to 2 Ta; C to 1 Si and 1 Ta"}, "top": {"eV_against_the_top_on_the_structures_mesh": 0.0, "parting_C1–H2_Å": 1.63, "bonded": "C to 2 Ta; H to 1 Ta; C to 1 Si and 1 Ta"}, "after": {"eV_against_the_top_on_the_structures_mesh": -0.25, "parting_C1–H2_Å": 2.4, "bonded": "C to 2 Ta; H to 1 Si and 1 Ta; C to 1 Si and 1 Ta"}}, "at_the_top": {"bonds_to_the_slab_Å": {"C1–Ta(s)": [2.03, 2.37], "H2–Ta(s)": [1.91], "C3–Si(s)": [1.92], "C3–Ta(s)": [2.56]}, "own_bonds_Å": {"C1–C3": 1.34, "C3–C4": 1.5, "C4–H5": 1.1, "C4–H6": 1.1, "C4–H7": 1.1}, "bader_charge_e": -1.43, "bader_charges_e": {"C1": -0.68, "H2": -0.17, "C3": -0.7, "C4": 0.05, "H5": 0.03, "H6": 0.02, "H7": 0.03}, "work_function_eV": {"clean": 4.94, "with_it": 4.58}, "d_band_centre_of_the_bonded_atoms_when_clean_eV": 0.59, "largest_move_of_a_slab_atom_Å": 1.29, "wavenumbers_cm-1": "969i 116 157 193 281 296 372 389 599 645 944 983 1039 1342 1415 1424 1449 1520 2922 2985 3003", "structure_Å": "C1 0.00 0.00 0.04; H2 1.26 1.00 0.32; C3 -1.11 -0.05 0.80; C4 -1.40 0.51 2.16; H5 -0.94 -0.14 2.93; H6 -2.48 0.55 2.36; H7 -0.97 1.52 2.27; Ta(s) -1.49 1.01 -1.50; Ta(s) 1.58 -0.07 -1.23; Si(s) -2.07 -1.47 -0.06"}}, "notes": ["No barrier was sought between the gas and its adsorbed state."], "notes_on_the_results": {"doubts": ["The top moves an atom of the slab by 1.29 Å, so it doesn't simply lie on the face as that was cut."]}, "run_times": ["a search for a fragment's poses with the learned potential PET-MAD (94 atoms): 446 s on 16 vCPUs (AMD EPYC).", "a search for a step's saddles with the learned potential PET-MAD (94 atoms): 860 s on 16 vCPUs (AMD EPYC).", "rev-vdW-DF2 search for a saddle and its ends in our DFT code, with the learned potential PET-MAD choosing the steps (94 atoms): 3,354 s on 16 vCPUs (Intel Xeon).", "rev-vdW-DF2 relaxation of a slab in our DFT code (87 atoms): 36 s on 16 vCPUs (AMD EPYC).", "rev-vdW-DF2 single point on a slab in our DFT code, with a search for lower electronic states, 3 runs (87 to 94 atoms): 24 to 448 s each on 16 vCPUs (AMD EPYC, Intel Xeon).", "r²SCAN+rVV10 single point on a slab in our DFT code, with a search for lower electronic states, 2 runs (87 to 94 atoms): 135 to 331 s each on 16 vCPUs (AMD EPYC, Intel Xeon).", "optB88-vdW single point on a slab in our DFT code, with a search for lower electronic states, 2 runs (87 to 94 atoms): 43 to 78 s each on 16 vCPUs (AMD EPYC).", "RPBE single point on a slab in our DFT code, with a search for lower electronic states, 2 runs (87 to 94 atoms): 48 to 57 s each on 16 vCPUs (AMD EPYC).", "searches for saddles and their ends with a learned potential, and not DFT (94 atoms): 16 s on one shared H100.", "rev-vdW-DF2 force constants of an adsorbate by finite differences in our DFT code, 2 runs (94 atoms): 449 to 1,361 s each on 16 vCPUs (AMD EPYC, Intel Xeon)."]}